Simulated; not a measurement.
{"formula": "Na2O", "space_group": "Fm-3m", "property": "relaxed structure and ground state", "method": {"name": "r²SCAN+D3", "program": "dft", "in_general": "The crystal is relaxed with density functional theory in a plane-wave PAW code, using r²SCAN+D3, with spin. That is r²SCAN, a meta-GGA functional, with the D3(BJ) correction for dispersion forces. DFT starts from a learned potential's guess (PET-MAD or PET-OMat) where that lies near the starting structure, and from the starting structure too where the guess goes far. A few collinear magnetic orders are tried wherever a moment survives, and the relaxation keeps the starting symmetry unless such an order lowers it. All this is at 0 K, for perfectly ordered crystals, without zero-point energy, spin–orbit coupling or a Hubbard U. D3 adds an attraction between pairs of atoms, whose strength goes by their elements and their numbers of neighbours. It is used with Becke–Johnson damping and without its three-body term. D4 has one, but its pair terms differ too, since they depend on charges and have other fitted numbers. In the binding between layers, chains or molecules, that difference outweighed the triples in about half of 38 crystals that we compared. For some elements the pairs' strength can change abruptly with the number of neighbours, which put steps of up to 75 meV per atom in the energies of their measured crystals as we scaled the cells. Such steps turned up with Cr, Mn, Fe, Co, Ni, Ge, Mo, Tc, Ru, Pd, In, Sn, W, Re, Tl and Pb, though seldom with some of them."}, "values": {"volume_Å3_per_atom": 13.5, "density_g_per_cm3": 2.54, "formation_energy_eV_per_atom": -1.423, "band_gap_eV": 2.73, "least_direct_gap_eV": 2.74, "magnetic_order": "none"}, "structure": {"cell": {"a": 5.451}, "sites": [["Na", "8c", 0.25, 0.25, 0.25], ["O", "4a", 0, 0, 0]], "relaxed_in": "r²SCAN+D3", "starting_structure": "a measured one from the Crystallography Open Database", "before_relaxation": {"space_group": "Fm-3m", "cell": {"a": 5.55}, "sites": [["Na", "8c", 0.25, 0.25, 0.25], ["O", "4a", 0, 0, 0]]}}, "measured": ["Measured at an unlisted temperature: a = 5.550 Å (Zintl et al., Zeitschrift für Elektrochemie und angewandte physikalische Chemie 40, 588, 1934; COD 1010876). Cells that old were often given in kX units, and so may be 0.2% too short. The relaxed volume is 5.3% smaller."], "notes_on_the_results": {"notes": ["Relaxed Na₂O: space group Fm-3m, 3 atoms in the primitive cell, 13.50 Å³ per atom, 2.54 g/cm³", "Neighbours: Na has 4 O at 2.36 Å [NaO₄ tetrahedron]. O has 8 Na at 2.36 Å [ONa₈ cube]. The shortest Na–Na distance is 2.73 Å.", "Formation energy: −1.423 eV per atom, from bcc Na (space group Im-3m) and O₂ molecules.", "Magnetism: no moments survive from a start with parallel spins.", "Band gap (r²SCAN+D3): 2.73 eV, indirect, from a point near k = (0.25, 0.25, 0) to Γ. The least direct gap is 2.74 eV, at Γ. Here k is in the reciprocal axes of the conventional cell."]}, "run_times": {"this_calculation": ["r²SCAN+D3 single point, 2 runs (3 atoms): 4 s (6×6×6 k-mesh, spin-polarised) and 4 s (1,024 k-points) on 4 vCPUs (AMD EPYC).", "r²SCAN+D3 relaxation (3 atoms, 6×6×6 k-mesh, 7 steps): 6 s on 4 vCPUs (AMD EPYC).", "r²SCAN+D3 single point with band energies, 2 runs (3 atoms, 6×6×6 k-mesh): 4 s (bands at 69 k-points) and 4 s (bands at 13 k-points) on 4 vCPUs.", "s-dftd3, D3 dispersion energies at several volumes (3 atoms): 2 s on 4 vCPUs (AMD EPYC).", "Together these used 96 vCPU-seconds."]}}